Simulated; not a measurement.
{"formula": "NbFeRh2", "space_group": "P4/mmm", "property": "electric field gradients and quadrupole couplings", "method": {"name": "r²SCAN", "program": "dft", "known_error": "In our tests on 74 crystals, none a known magnet or with a U, 83 quadrupole couplings lay typically 10% from the measured ones, but small ones can be far off, and in four salts with nearly degenerate d orbitals Fe's Mössbauer splittings were mostly 1.6 to 3 times too large."}, "notes": ["The gradients are for atoms at rest. Vzz is the tensor's principal value of largest size. A coupling is the size of eQVzz/h, for the isotope's tabulated quadrupole moment Q (Stone, IAEA, INDC(NDS)-0833, 2021).", "The gradients are those of the magnetic state, whose order, uneven filling of the orbitals or slight distortion can give a site a gradient or an asymmetry that the structure's symmetry forbids. Where it makes a site's atoms differ, the largest is given. An NQR line leaves out the hyperfine field of that order, which would split it.", "The remaining notes are on the crystal's structure and ground state.", "r²SCAN puts the magnetic metals Cr, Fe and Co too low in energy beside many of their compounds, so one that has been made can seem unstable, most of all where that element is among its competing phases.", "r²SCAN can give a metal moments that are too large, or that the real one lacks, and can choose the wrong order."], "caution": "Some of these results are doubtful; see the notes after them.", "values": {"sites": {"Nb": {"Vzz_1e21_V_per_m2": -0.09, "asymmetry": 0.0, "Vzz_axis": "along c", "isotope": "93Nb", "quadrupole_coupling_size_MHz": 0.732, "highest_NQR_line_MHz": 0.122}, "Fe": {"Vzz_1e21_V_per_m2": 5.47, "asymmetry": 0.0}, "Rh": {"Vzz_1e21_V_per_m2": -4.87, "asymmetry": 0.96}}}, "structure": {"cell": {"a": 3.931, "c": 3.689}, "sites": [["Nb", "1a", 0, 0, 0], ["Fe", "1c", 0.5, 0.5, 0], ["Rh", "2e", 0, 0.5, 0.5]], "relaxed_in": "r²SCAN", "starting_structure": "a calculated one from the Alexandria database"}, "ground_state": {"method": "r²SCAN", "program": "dft", "energy_above_hull_meV_per_atom": 9, "magnetic_order": "ferromagnetic"}, "notes_on_the_results": {"notes": ["By Löwdin's projections, Nb's d orbitals hold 4.21 electrons, and dxy + dx²−y² − (dxz + dyz)/2 − dz² is 0.00, with z along the axis of Vzz. These counts move charge from anions to cations, so they compare only between sites with like neighbours, and to about 0.03 electron. A positive imbalance makes Vzz more positive, but uneven p orbitals, which aren't counted, often outweigh it.", "At Fe and Rh, a coarser mesh of k-points may change the gradient by up to a quarter, or by 0.04 × 10²¹ V/m² where it is small.", "Where the asymmetry is near 1, Vzz's sign and axis say little."]}, "run_times": {"this_property": ["r²SCAN single point with electric field gradients, 2 runs (4 atoms, spin-polarised): 44 s (6,750 k-points) and 78 s (16,800 k-points) on 16 vCPUs (AMD EPYC).", "r²SCAN single point (4 atoms, 3,744 k-points, spin-polarised): 74 s on 4 vCPUs (AMD EPYC).", "Together these used 37 vCPU-minutes."]}}